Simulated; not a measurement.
{"formula": "Ta2MoSi6", "space_group": "C222", "property": "plasma frequency and Fermi velocity", "method": {"name": "r²SCAN", "program": "The DFT code and BoltzTraP2 26.3.1", "known_error": "In our tests on 28 metals, its plasma frequencies missed the measured ones by 13% in the median and were mostly too high, most of all in the magnets Fe and FeSn, at 1.7 and 2.6 times the measured."}, "notes": ["BoltzTraP2 interpolated the bands from 685 irreducible k-points. The sums over the Fermi surface are at 300 K, without spin–orbit coupling. The plasma frequency is Drude's, unscreened. All electrons are taken to have one mean free path λ, which isn't calculated. Correlations that make electrons heavier are left out."], "structure": {"cell": {"a": 4.702, "b": 8.243, "c": 6.525}, "sites": [["Ta", "4k", 0.25, 0.25, 0.6646], ["Mo", "2a", 0, 0, 0], ["Si", "4g", 0, 0.34, 0], ["Si", "8l", 0.2407, 0.4222, 0.3312]], "relaxed_in": "r²SCAN", "starting_structure": "a calculated one, made by putting other elements into a structure from the Materials Project or the Crystallography Open Database and relaxing it with the learned potential PET-OMat"}, "values": {"plasma_frequency_eV": 2.74, "rms_fermi_velocity_1e5_m_per_s": 4.0, "resistivity_times_mean_free_path_1e-16_ohm_m2": 29.5, "lowest_plasma_frequency_eV": 2.06, "highest_plasma_frequency_eV": 3.18, "resistivity_times_mean_free_path_along_best_axis_1e-16_ohm_m2": 25.5, "resistivity_times_mean_free_path_along_worst_axis_1e-16_ohm_m2": 40.3}, "ground_state": {"method": "r²SCAN", "program": "dft", "energy_above_hull_meV_per_atom": 27, "magnetic_order": "none"}, "notes_on_the_results": {"notes": ["The plasma frequency is 3.18 eV along c, 2.86 along a and 2.06 along b, with a root mean square of 2.74. On their own k-mesh, these sums have 0.25 states per eV and atom at the Fermi level.", "The resistivity times λ is 25.5 × 10⁻¹⁶ Ω m² along a, 26.5 along c and 40.3 along b, with a harmonic mean of 29.5."]}, "run_times": {"this_property": ["r²SCAN single point with band energies (9 atoms, 400 k-points, bands at 111 k-points): 21 s on 4 vCPUs (AMD EPYC).", "r²SCAN single point with band energies, 4 runs (9 atoms, 400 k-points): from 12 s (bands at 285 k-points) to 14 s (bands at 685 k-points) on 16 vCPUs (AMD EPYC), summing to 51 s.", "BoltzTraP2, band interpolation and Boltzmann transport, 3 runs (9 atoms, 3 bands): from 3 s (111 irreducible k-points) to 5 s (685 irreducible k-points) on 4 vCPUs (AMD EPYC), summing to 11 s.", "Together these used 16 vCPU-minutes."]}}